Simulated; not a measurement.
{"formula": "CrAu8Al2", "space_group": "C2/m", "property": "Mössbauer parameters", "of": {"nucleus": "197Au"}, "method": {"name": "r²SCAN", "program": "dft", "known_error": "Those of linear gold(I) were 11 to 38% too small, and those of square-planar gold(III) up to 1.9 mm/s off, most of all where the measured one is near zero. These runs use the DFT code's usual PAW data, as the ground state did."}, "notes": ["The hyperfine field rests on the calculated magnetic order, leaves out its orbital and dipolar parts, which can be as large, and isn't given as a value. It has hardly been tested at this nucleus, and may be several times off.", "Spin–orbit coupling is left out, which can move the gradients at and beside Au. In our tests it moved some heavy elements' by next to nothing, and Bi's in Bi₂Se₃ by over half.", "The gradients are those of the magnetic state, whose order, uneven filling of the orbitals or slight distortion can give a site a gradient or an asymmetry that the structure's symmetry forbids.", "The remaining notes are on the crystal's structure and ground state.", "r²SCAN puts the magnetic metals Cr, Fe and Co too low in energy beside many of their compounds, so one that has been made can seem unstable, most of all where that element is among its competing phases.", "r²SCAN can give a metal moments that are too large, or that the real one lacks, and can choose the wrong order."], "caution": "Some of these results are doubtful; see the notes after them.", "values": {"sites": {"Au1": {"isomer_shift_mm_per_s": null, "quadrupole_splitting_mm_per_s": 1.02, "Vzz_1e21_V_per_m2": 9.09, "asymmetry": 0.6, "Vzz_axis": "at 58° to its shortest bond (to Al)", "contact_hyperfine_field_T": null}, "Au2": {"isomer_shift_mm_per_s": null, "quadrupole_splitting_mm_per_s": -0.16, "Vzz_1e21_V_per_m2": -1.38, "asymmetry": 0.63, "Vzz_axis": "at 18° to its shortest bond (to Al)", "contact_hyperfine_field_T": null}, "Au3": {"isomer_shift_mm_per_s": null, "quadrupole_splitting_mm_per_s": 1.12, "Vzz_1e21_V_per_m2": 10.3, "asymmetry": 0.35, "Vzz_axis": "at 53° to its shortest bond (to Al)", "contact_hyperfine_field_T": null}, "Au4": {"isomer_shift_mm_per_s": null, "quadrupole_splitting_mm_per_s": 0.33, "Vzz_1e21_V_per_m2": 3.07, "asymmetry": 0.41, "Vzz_axis": "at 42° to its shortest bond (to Al)", "contact_hyperfine_field_T": null}}}, "structure": {"cell": {"a": 14.437, "b": 4.099, "c": 6.625, "beta": 109.46}, "sites": [["Cr", "2a", 0, 0, 0], ["Au", "4i", 0.1081, 0, 0.4631], ["Au", "4i", 0.177, 0, 0.923], ["Au", "4i", 0.3502, 0, 0.7864], ["Au", "4i", 0.4594, 0, 0.2692], ["Al", "4i", 0.2815, 0, 0.3394]], "relaxed_in": "r²SCAN", "starting_structure": "a calculated one from the Alexandria database"}, "ground_state": {"method": "r²SCAN", "program": "dft", "energy_above_hull_meV_per_atom": 27, "magnetic_order": "ferromagnetic"}, "notes_on_the_results": {"notes": ["The parameters are for atoms at rest. Velocities are for the γ ray of 77.3 keV. The splitting has the sign of eQVzz, for the ground level's tabulated quadrupole moment Q of +547 mb (Stone, IAEA, INDC(NDS)-0833, 2021). A site's number counts its element's sites in the structure's order.", "At Au1 the isomer shift comes out as +1.35 mm/s.", "At Au1 the calculation gives a contact hyperfine field of −13.2 T, counted as positive along the crystal's net spin moment.", "At Au2 the isomer shift comes out as +0.91 mm/s.", "At Au2, a coarser mesh of k-points changes the quadrupole splitting by 0.03 mm/s.", "At Au2 the calculation gives a contact hyperfine field of −12.5 T, counted as positive along the crystal's net spin moment.", "At Au3 the isomer shift comes out as +1.29 mm/s.", "At Au3 the calculation gives a contact hyperfine field of −44.2 T, counted as positive along the crystal's net spin moment.", "At Au4 the isomer shift comes out as +0.84 mm/s.", "At Au4, a coarser mesh of k-points changes the quadrupole splitting by 0.03 mm/s.", "At Au4 the calculation gives a contact hyperfine field of −54.0 T, counted as positive along the crystal's net spin moment.", "By Löwdin's projections in the DFT code, Au1's d orbitals hold 9.68 electrons, and dxy + dx²−y² − (dxz + dyz)/2 − dz² is −0.01, with z along the axis of Vzz; Au3's d orbitals hold 9.68 electrons, and dxy + dx²−y² − (dxz + dyz)/2 − dz² is −0.01, with z along the axis of Vzz; Au4's d orbitals hold 9.73 electrons, and dxy + dx²−y² − (dxz + dyz)/2 − dz² is 0.00, with z along the axis of Vzz. These counts move charge from anions to cations, so they compare only between sites with like neighbours, and to about 0.03 electron. A positive imbalance makes Vzz more positive, but uneven p orbitals, which aren't counted, often outweigh it.", "The isomer shift is against a source in Pt, from the density at the nucleus by a straight line that is fitted to the measured shifts of 12 sites. It misses those by nearly a fifth of their range, so the shift isn't given as a value."]}, "run_times": {"this_property": ["r²SCAN single point with electric field gradients (11 atoms, 1,024 k-points, spin-polarised): 2.7 min on 16 vCPUs (Intel Xeon).", "r²SCAN single point with electric field gradients on a coarser k-mesh as a check (11 atoms, 512 k-points, spin-polarised): 82 s on 16 vCPUs (Intel Xeon).", "r²SCAN single point (11 atoms, 512 k-points, spin-polarised): 60 s on 16 vCPUs (AMD EPYC).", "Together these used 81 vCPU-minutes."]}}